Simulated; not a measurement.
{"formula": "C2H4N2O2", "space_group": "P2_1/c", "property": "refractive index and optical absorption", "method": {"name": "r²SCAN+rVV10 by independent particles, moved to HSE06's gap, without excitons, local fields, phonons or spin–orbit coupling", "program": "dft", "known_error": "In our tests on three crystals of molecules or rare-gas atoms the refractive index was 6 to 9% too high, partly because their relaxed cells are denser than the measured ones."}, "notes": ["Local fields, which are strong in a molecule or a molecular ion, would lower the index most along its bonds, and can halve the birefringence, though they hardly changed a carbonate's.", "The onsets rest on HSE06's gap, which is too narrow in such crystals, and leave out excitons, which lower a real edge and so take back much of that error, or reverse it. In our two tests, that gap lay 0.3 and 0.4 eV above the measured edge of absorption.", "Coordinates of k are in the reciprocal axes of the conventional cell.", "The remaining notes are on the crystal's structure and ground state.", "In a crystal of molecules, the gap in r²SCAN+rVV10 was typically 35 to 45% narrower than by G₀W₀ in our tests."], "caution": "The crystal's structure or ground state is in some doubt; see the notes after the results.", "values": {"refractive_index_at_long_wavelengths": 1.85, "electronic_permittivity": 3.43, "refractive_index_at_589_nm": 1.96, "refractive_index_at_589_nm_by_polarisation": {"at 25° from c": 1.5, "along b": 1.98, "at 31° from a": 2.31}, "birefringence_at_long_wavelengths": 0.642, "birefringence_at_589_nm": 0.816, "abbe_number": 9.3, "onset_of_direct_absorption_at_1_per_μm_eV": 3.43, "onset_above_band_gap_eV": 0.22, "onset_of_direct_absorption_at_10_per_μm_eV": 3.6, "direct_absorption_at_589_nm_per_μm": 0, "efficiency_of_an_ideal_solar_cell_0.5_μm_thick_by_direct_absorption_percent": 1.6}, "structure": {"cell": {"a": 5.34, "b": 10.108, "c": 6.508, "beta": 96.14}, "sites": [["C", "4e", 0.1264, 0.1691, 0.1021], ["C", "4e", 0.3215, 0.0906, 0.1897], ["H", "4e", -0.038, 0.1179, 0.0289], ["H", "4e", 0.0425, 0.657, 0.9805], ["H", "4e", 0.2574, 0.1447, 0.6582], ["H", "4e", 0.3125, -0.0158, 0.189], ["O", "4e", 0.2914, 0.5618, 0.1391], ["O", "4e", 0.4268, 0.7363, 0.6945], ["N", "4e", 0.1115, 0.2016, 0.5974], ["N", "4e", 0.4602, 0.6414, 0.2122]], "relaxed_in": "r²SCAN+rVV10", "starting_structure": "a measured one from the Crystallography Open Database"}, "ground_state": {"method": "r²SCAN+rVV10", "program": "dft", "energy_above_hull_meV_per_atom": 459, "magnetic_order": "none"}, "notes_on_the_results": {"notes": ["Every transition is moved up by 0.78 eV, which makes the least direct gap 3.29 eV, as in HSE06. The band gap in HSE06 is 3.21 eV, and without phonons nothing is absorbed between the two.", "The transition across r²SCAN+rVV10's least direct gap, at a point near k = (0.49, 0, 0.08), is forbidden or nearly so: its Kane energy 2|p|²/m is under 0.01 eV. The first transition at that point whose mean Kane energy is 1 eV or more lies 0.50 eV higher.", "Some polarisation reaches 1 per μm at 3.38 eV, and at 3.64 eV all of them do, a spread of 0.26 eV. The first polarisation lies along b and the last at 29° from c, 90° apart.", "Up to 10 eV, the mean ε₂, smoothed by 0.1 eV, has 5 peaks, of which the lowest in energy and the most prominent are 7.8 at 3.8 eV, 3.2 at 5.6 eV, 2.3 at 7.2 eV and 0.97 at 8.8 eV.", "The remaining notes are on the crystal's structure and ground state.", "Its volume ends 10% smaller than in the measured structure from which it began. The calculation leaves out thermal and zero-point expansion.", "Another structure of this formula, a measured one (COD 2311095) in space group P2_1/c too, made of separate C₂H₄O₂N₂ molecules whose atoms are bonded differently, lies 227 meV per atom below the crystal."]}, "run_times": {"this_property": ["HSE06 single point with band energies (40 atoms, 45 k-points, bands at 9 k-points): 25 s on 16 vCPUs (AMD EPYC).", "r²SCAN+rVV10 single point with independent-particle optics (40 atoms, 48 k-points, 24-point k-mesh for the optics, 158 bands, k·p interpolation between the k-points): 27 s on 16 vCPUs (Intel Xeon).", "r²SCAN+rVV10 single point with independent-particle optics (40 atoms, 48 k-points, 1 k-point for the optics, 55 empty bands): 30 s on 16 vCPUs (Intel Xeon).", "Together these used 22 vCPU-minutes."]}}